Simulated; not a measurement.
{"film": "amorphous GeS₂", "guest": "Cs", "method": "Plane-wave PAW DFT in our DFT code, at Γ, in fixed periodic cells with one added atom of the guest. Many starts were proposed by a learned potential, and r²SCAN found every structure here, with a cutoff of 330 eV, coarse grids and a held total spin. Energies are single points at those structures, with a free spin and the program's search for lower electronic states, in r²SCAN, r²SCAN+rVV10 and PBEsol at 570 eV, and in HSE06 and DD-PBE0 at 510 eV. (The cutoffs are smooth, and the program's warnings quote their upper ends, 10% higher.) Another method may prefer another site, spin or path than r²SCAN's. DD-PBE0 is PBE0 with 1/ε∞ of exact exchange, here 0.23. A full shell with a wide gap was tested for a magnetic state only in r²SCAN. There is no spin–orbit coupling, and no thermal or zero-point term. A cell's highest filled and lowest empty Kohn–Sham levels are given where they lie at the guest, shifted for its images, which can put them outside the gap.", "cells": "The film is modelled by 6 periodic cells, with no surface, which were chosen from 10 for a low energy and a wide gap. First a learned NEP potential quenched them from the melt at a median rate of about 0.5 K/ps under 0.3 GPa, and the learned PET-MAD-S 1.6 annealed those. r²SCAN, in an earlier build of our DFT code, then aged each by keeping whichever of over 100 local disturbances lowered it, and r²SCAN+rVV10 relaxed it to zero stress. This record uses 2 of them. ", "check_against_measurements": "We found no measured energy of solution or charge level to check these against. In As₂Se₃, cells with Cu, Ag or Au are stablest at −1 at mid-gap, while tracers of all three drift as about +1 in the real glass. In HSE06, +1 lies under 0.1 eV higher (4% of the gap or less). The guest's Bader charge is nearly the same at both, so the glass holds the two further electrons. Ten ions' bonds in silica, two silicate glasses and As₂Se₃ were a mean of 3.7% from those in X-ray absorption, and mostly too long, which missed our mark of 3%. The measured ions have compensating charges nearby, which these lack, and six are in a glass of another composition.", "known_errors": "Cells scatter by a median 0.14 eV, and in 10 trials another seed's first search moved the stablest energy by a mean of 0.15 eV (each about 6% of a typical one), and at worst by 0.65 eV. In cells four times as large, 9 energies at charge +1 moved by a mean of 0.02 eV (about 1%), 16 at +2 by 0.10 eV (2%), and 10 at higher charges by 0.25 eV (5%), and at worst by 0.53 eV. About a tenth of charged sites have a potential that is centred away from the guest, and can be further off. VASP's r²SCAN, at the same structures, differed from 21 energies of solution by a mean of 0.04 eV (1.5%). A search twice as hard found a site over 0.1 eV lower for 16 of 81 charges, and ended that much higher for 3. Real films have rarer and deeper sites, and other defects, than a few small cells do, and their density may differ.", "film_alone": {"atoms_in_a_cell": {"Ge": 34, "S": 68}, "density_g_per_cm3": 2.77, "r²SCAN_permittivity_at_Γ_as_a_median_of_three_cells": {"static": 6.29, "optical": 4.33}, "flaws_summed_over_these_cells": {"Ge with 2 bonds": 3, "Ge with 3 bonds": 2}}, "definitions": "An energy of solution is that of moving one atom from its own crystal (bcc Cs, relaxed in each semilocal method on a dense mesh), or from the vacuum, to the lowest site found in a cell. Any electrons go to or from the middle of that method's gap. A real contact sets another Fermi level, and each eV higher adds the charge × 1 eV, so a negative energy needn't mean that the metal dissolves. A charge is the whole cell's, and needn't be the guest's oxidation state. Its images are corrected by Kumagai and Oba's scheme. Charges from 0 to +1 were tried. A learned potential relaxed over 100 starts in a cell, in its voids and its bonds, and at each charge r²SCAN relaxed the lowest few and some others. The guest replaces no atom, so a slow reaction with the film could end lower. A charge has values only if r²SCAN leaves no loose electron, hole or spin in the film in at least half of the cells, though the film's own bonds may take up or give a pair of electrons. A level under 0 or over the gap lies in a band. Two of the film's atoms count as bonded up to 0.33 Å over their covalent radii's sum, unless both are Si, Ge, B or P and they share two or more N, O or C neighbours. A bond is listed as broken or made only if their distance also changes by over 0.5 Å, and a metal's contacts with metals, Si or Ge aren't listed.", "stablest_charge_at_mid-gap": {"r²SCAN": "+1", "r²SCAN+rVV10": "+1", "PBEsol": "+1", "HSE06": "+1", "DD-PBE0": "+1"}, "its_mean_energy_of_solution_eV": {"from_its_crystal": {"r²SCAN": -2.65, "r²SCAN+rVV10": -2.9, "PBEsol": -2.49}, "from_the_free_atom": {"r²SCAN": -3.32, "r²SCAN+rVV10": -3.67, "PBEsol": -3.26, "HSE06": -3.12, "DD-PBE0": -3.12}}, "references'_moments_μB": {"the_free_atom": 1.0}, "methods_agree_on": {"the_sign_from_its_crystal": true, "the_sign_from_the_free_atom": true}, "by_charge": {"+1": {"mean_from_its_crystal_eV": {"r²SCAN": -2.65, "r²SCAN+rVV10": -2.9, "PBEsol": -2.49}, "mean_from_the_free_atom_eV": {"r²SCAN": -3.32, "r²SCAN+rVV10": -3.67, "PBEsol": -3.26, "HSE06": -3.12, "DD-PBE0": -3.12}, "r²SCAN_lowest_sites": {"cell 1": {"from_its_crystal_eV": -2.49, "charge_correction_in_that_eV": 0.29, "film's_bonds_changed": "none", "neighbours_Å": "S 3.52, S 3.53, S 3.58, S 3.64, S 3.80, S 3.89, S 3.94", "guest's_Bader_charge_e": 0.87, "cell's_moment_μB": 0, "atoms_within_3.6_Å_of_the_guest_xyz": "S -2.41 2.04 1.56; S 0.54 -3.15 -1.49; S 2.85 -1.85 1.14"}, "cell 2": {"from_its_crystal_eV": -2.8, "charge_correction_in_that_eV": 0.26, "film's_bonds_changed": {"broken": {"Ge–S": 1}, "made": {"Ge–S": 1}}, "neighbours_Å": "S 3.46, S 3.49, S 3.51, S 3.57, S 3.62, S 3.65, S 3.66, S 3.78", "guest's_Bader_charge_e": 0.87, "cell's_moment_μB": 0, "atoms_within_3.6_Å_of_the_guest_xyz": "S -0.01 1.88 2.91; S -1.84 -2.14 -2.06; S -0.76 1.84 -2.89; S 1.35 -2.45 2.23"}}}}, "charges_with_no_value": {"0": "In r²SCAN much of the spin lies in the film, away from the guest, in most or all of the cells."}, "doubts": ["Some of these results are doubtful; see the notes after them."], "notes_on_the_results": {"doubts": ["The search found the cell lower at mid-gap at charge 0, which has no value.", "At charge +1 in cell 2, the guest binds to or undoes a flaw of the cell's own (Ge with 3 bonds), which may hold some of the charge, and may be rarer in a real film.", "At charge +1 in cell 2, the film ends 0.37 eV lower in r²SCAN once the guest is taken out again, and that gain isn't counted."]}, "run_times": ["the guest's starting places, by geometry alone, 2 runs: 9 s each on 4 vCPUs (AMD EPYC 9755).", "relaxations with a learned potential, and not DFT, 8 runs (103 atoms): 2 to 23 s each on one shared H100.", "relaxations at each charge, in r²SCAN at the searches' cutoff, in our DFT code, 2 runs (103 atoms): 38 to 59 s each on one H100.", "single points in r²SCAN, then r²SCAN+rVV10, then PBEsol, with the search for lower states, in our DFT code, 4 runs (102 to 103 atoms): 80 to 194 s each on 8 vCPUs (AMD EPYC, AMD EPYC 9755).", "single points in HSE06, then DD-PBE0, with the search for lower states, in our DFT code, 2 runs (102 atoms): 15 to 22 s each on one H200.", "single points in HSE06, then DD-PBE0, with the search for lower states, in our DFT code, 2 runs (103 atoms): 17 s each on one H100.", "relaxations of the film with the guest taken out, in r²SCAN at the searches' cutoff, in our DFT code, 2 runs (102 atoms): 86 to 97 s each on 4 vCPUs (AMD EPYC 9755).", "single points in r²SCAN, with the search for lower states, in our DFT code (102 atoms): 113 s on 8 vCPUs (AMD EPYC 9755).", "the free atom in r²SCAN, in our DFT code (1 atoms): 30 s on 8 vCPUs (AMD EPYC).", "the free atom in r²SCAN+rVV10, in our DFT code (1 atoms): 37 s on 8 vCPUs (AMD EPYC).", "the free atom in PBEsol, in our DFT code (1 atoms): 22 s on 8 vCPUs (AMD EPYC).", "the free atom in HSE06, in our DFT code (1 atoms): 32 s on 8 vCPUs (AMD EPYC).", "the free atom in DD-PBE0, in our DFT code (1 atoms): 49 s on 8 vCPUs (AMD EPYC 9755).", "the guest's own crystal, relaxed in r²SCAN, in our DFT code (1 atoms): 26 s on 8 vCPUs (AMD EPYC).", "the guest's own crystal, relaxed in r²SCAN+rVV10, in our DFT code (1 atoms): 19 s on 8 vCPUs (AMD EPYC).", "the guest's own crystal, relaxed in PBEsol, in our DFT code (1 atoms): 12 s on 8 vCPUs (AMD EPYC)."]}